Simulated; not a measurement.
{"formula": "Bi2CmO4I", "space_group": "P4/mmm", "property": "band gap", "method": {"name": "HSE06, without phonons or spin–orbit coupling", "program": "dft", "known_error": "We have no test on such magnets, and in our tests on four magnetic dioxides of actinides HSE06 missed the measured gap by 0.3 eV on average."}, "notes": ["Whether the gap is direct is judged in the zone of the magnetic cell, which is twice as large as the crystal's primitive cell and folds its bands.", "Spin–orbit coupling, which is left out, may narrow this gap.", "In our tests on 266 insulators with bismuth, it took 0.45 eV off the gap in the median, and up to 1.7.", "HSE06 with spin–orbit coupling isn't set up here for magnets.", "The remaining notes are on the crystal's structure and ground state.", "Nearly all the compounds of Cm from which the hull is built are copies of like elements' compounds, so a missing competing phase is likelier than usual.", "The ground state's two gaps alone don't show whether spin–orbit coupling has inverted the bands.", "r²SCAN can choose the wrong magnetic order, or give one to a crystal that really has none."], "values": {"band_gap_eV": 2.07, "gap_type": "indirect", "least_direct_gap_eV": 2.11, "band_gap_with_spin_orbit_eV": null}, "structure": {"cell": {"a": 3.965, "c": 9.748}, "sites": [["Bi", "2g", 0, 0, 0.2582], ["Cm", "1c", 0.5, 0.5, 0], ["O", "4i", 0, 0.5, 0.1487], ["I", "1d", 0.5, 0.5, 0.5]], "relaxed_in": "r²SCAN", "starting_structure": "a guess, made by putting other elements into another crystal's structure, with its cell estimated from like compounds, by learned potentials and a fit to DFT's volumes"}, "ground_state": {"method": "r²SCAN", "program": "dft", "energy_above_hull_meV_per_atom": 0, "band_gap_eV": 0.98, "band_gap_with_spin_orbit_eV": 0.53, "magnetic_order": "antiferromagnetic"}, "run_times": {"this_property": ["HSE06 single point with band energies (16 atoms, 32 k-points, bands at 1 k-point, spin-polarised): 35 min on 16 vCPUs (Intel Xeon)."]}}